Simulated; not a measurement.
{"formula": "Ni2Zn3Ge", "space_group": "Fd-3m", "property": "Raman spectrum", "method": {"name": "harmonic modes at Γ, from force constants by perturbation theory in r²SCAN", "program": "The DFT code, with our own scripts for the modes and their symmetries", "known_error": "In our tests on 8 metals, half of 23 measured Raman lines were met within 2.1%, but three were 13 to 15% off."}, "notes": ["Only a few kinds of bond are examined in naming a mode's motion, so it may also stretch others.", "The lines' areas aren't calculated.", "The k-points can move a metal's low modes far: in our tests a denser mesh raised one by half in one metal, and made a large imaginary one real in another."], "caution": "Some of these results are doubtful; see the notes after them.", "values": {"lines_allowed_by_symmetry": 9, "strongest_line_cm-1": null, "strongest_line_percent_of_area": null, "strongest_line_efficiency_1e-9_per_cm_per_sr": null, "total_efficiency_1e-9_per_cm_per_sr": null, "lines": [{"frequency_cm-1": 94, "symmetry": "Eg", "kinetic_energy_and_motion": "Zn 99%"}, {"frequency_cm-1": 105, "symmetry": "T2g", "kinetic_energy_and_motion": "Zn 98%"}, {"frequency_cm-1": 116, "symmetry": "T2g", "kinetic_energy_and_motion": "Zn 89%"}, {"frequency_cm-1": 141, "symmetry": "T2g", "kinetic_energy_and_motion": "Zn 56%, Ni 44%"}, {"frequency_cm-1": 150, "symmetry": "A1g", "kinetic_energy_and_motion": "Zn 99%"}, {"frequency_cm-1": 180, "symmetry": "Eg", "kinetic_energy_and_motion": "Ni 99%; stretches Ni–Ge"}, {"frequency_cm-1": 221, "symmetry": "T2g", "kinetic_energy_and_motion": "Ni 99%; stretches Ni–Ge"}, {"frequency_cm-1": 236, "symmetry": "A1g", "kinetic_energy_and_motion": "Ni 99%"}, {"frequency_cm-1": 240, "symmetry": "T2g", "kinetic_energy_and_motion": "Zn 56%, Ni 44%"}], "optical_modes_by_where_symmetry_allows_them": {"Raman": "2A1g + 2Eg + 5T2g", "infrared": "6T1u", "neither Raman nor infrared": "3A2u + 3Eu + 3T1g + 4T2u"}}, "structure": {"origin_choice": 2, "cell": {"a": 10.756}, "sites": [["Ni", "32e", 0.2136, 0.2136, 0.2136], ["Zn", "48f", 0.441, 0.125, 0.125], ["Ge", "16c", 0, 0, 0]], "relaxed_in": "r²SCAN", "starting_structure": "a calculated one from the Materials Project"}, "ground_state": {"method": "r²SCAN", "program": "dft", "energy_above_hull_meV_per_atom": 13, "magnetic_order": "none"}, "notes_on_the_results": {"notes": ["In r²SCAN the crystal has no gap, so any laser would be in resonance.", "A separate calculation of its harmonic spectrum, by frozen waves, found no imaginary mode at its own wavevectors."]}, "run_times": {"this_property": ["r²SCAN DFPT Γ-point phonons with their ground state (24 atoms, 7×7×7 k-mesh): 86 min on 16 vCPUs (AMD EPYC)."]}}